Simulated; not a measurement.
{"formula": "NpSb", "space_group": "Fm-3m", "property": "magnetic ground state among collinear orders", "method": {"name": "r²SCAN+rVV10", "program": "dft", "known_error": "On compounds of Ce, Yb and the actinides in our tests, it told rightly whether a magnet has a net moment or is an antiferromagnet in 29 of 41, and gave moments to 30 of 43 that have no magnetic order."}, "notes": ["The moments are spins alone, and a site's is that within a sphere whose radius is about 0.4 of its atom's shortest bond.", "The values with spin–orbit coupling rest on a further run, with no atom moved and the spins started along c. All the others leave it out.", "The polarisation is averaged over about 0.1 eV.", "A partly filled 5f shell has several states in r²SCAN, and a calculation can end in one that is up to 0.1 eV per atom above the lowest, with another gap and another ranking of the magnetic orders. In our tests, r²SCAN's volumes for metals with moments on uranium, plutonium or americium ran from 6% too small to 15% too large.", "The moments on neptunium are the spins alone, without the orbital moment, which opposes the spin and is usually as large or larger. The real moments on neptunium, and their order, may be quite different, and in many such metals they vanish.", "DFT can miss strong correlation in the 5f bands of neptunium, so the real states at the Fermi level may be quite different.", "r²SCAN+rVV10 can give a metal moments that are too large, or that the real one lacks, and can choose the wrong order."], "caution": "Some of these results are doubtful; see the notes after them.", "values": {"magnetic_order": "ferromagnetic", "kind_of_order_is_decided_in_this_method": false, "net_moment_μB_per_formula_unit": 3.97, "magnetisation_T": 0.74, "site_moments_μB": {"Np": 3.78, "Sb": -0.12}, "spin_polarisation_at_fermi_level_percent": 50, "with_spin_orbit": {"sizes_of_spin_moments_μB": {"Np": 3.61}, "net_spin_moment_μB_per_formula_unit": 3.82}, "without_it_on_the_same_k_points": {"sizes_of_spin_moments_μB": {"Np": 3.78}, "net_spin_moment_μB_per_formula_unit": 3.97}, "list_of_orders_from_another_structure_or_filling": [{"order": "spins opposed in 2/3 of the Np–Np pairs at 4.42 Å and 1/3 at 6.25 Å", "energy_meV_per_magnetic_atom": -254}, {"order": "spins opposed in half of the Np–Np pairs at 4.42 Å and all at 6.25 Å", "energy_meV_per_magnetic_atom": -12.7}, {"order": "spins opposed in 2/3 of the Np–Np pairs at 4.42 Å and none at 6.25 Å", "energy_meV_per_magnetic_atom": -10.0}, {"order": "parallel spins", "energy_meV_per_magnetic_atom": 0}]}, "measured": ["The measured magnetic order is antiferromagnetic, in a type-I pattern, by neutron diffraction, on a polycrystal (Aldred et al., Physical Review B, 1974).", "The measured ordered moment of its Np atoms is 2.5 μB, by neutron diffraction, on a polycrystal (Aldred et al., Physical Review B, 1974). In Np the orbital moment opposes the spin and is often the larger, so the measured moment can't be compared with a calculated spin, and any nearness of the two is chance.", "A real order can be non-collinear, or repeat over a longer distance than any of the few arrangements that are calculated.", "An ordered moment that is measured by neutrons includes the orbital part, and in an antiferromagnet is lowered by zero-point fluctuations of the spins, while a calculated one is the spin within a sphere.", "Measured: ordered moment 2.5 μB (for Np, 4.2 K)."], "structure": {"cell": {"a": 6.311}, "sites": [["Np", "4a", 0, 0, 0], ["Sb", "4b", 0.5, 0.5, 0.5]], "relaxed_in": "r²SCAN+rVV10", "starting_structure": "a measured one from the Crystallography Open Database"}, "ground_state": {"method": "r²SCAN+rVV10", "program": "dft", "energy_above_hull_meV_per_atom": 0}, "notes_on_the_results": {"notes": ["By their coarse meshes of k-points, the list's energies can be several meV off.", "The magnetic order is undecided, since an order that lay near or below parallel spins in rougher runs has no final run on this structure. The values are for the lowest that has one.", "This is the lowest state found from four collinear starts. The list's distances and energies, per Np, are from rougher runs with fewer k-points, on the structure to which parallel spins first relaxed. With the two compared states relaxed and with the full k-points, the best other state lies 30 meV per Np higher.", "Parallel spins gain 294 meV per Np by a distortion that changes the crystal's symmetry, to which an opposed order led. Much of that gain may come from another filling of the f orbitals, and not from the atoms' moves.", "A distortion to a lower symmetry strains the crystal by up to 0.4%, which is averaged out in the structure that is given.", "Another order, which lay 12.7 meV per Np below parallel spins in the rougher runs, has no final run on this state's structure. So their lead may be smaller.", "The list is from before parallel spins gained 294 meV per Np, so its differences hold much of that gain, and aren't couplings of the spins."]}}